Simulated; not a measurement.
{"formula": "Mg2Ga2SeS4", "space_group": "P-3m1", "property": "band gap", "method": {"name": "HSE06, without phonons or spin–orbit coupling, but for the values that name the coupling", "program": "dft", "known_error": "In our tests on 150 semiconductors to which it gave 1 to 4 eV, HSE06 missed the measured gap by 0.3 eV on average, and was up to about 1 eV too narrow in ionic ones."}, "notes": ["The change that spin–orbit coupling makes to the gap is from HSE06 made self-consistent with it.", "In our tests on 16 gaps under 4 eV, HSE06 with the coupling was 0.2 eV narrower than measured on average, and it can be 1 eV narrower in an ionic crystal."], "values": {"band_gap_eV": 1.34, "gap_type": "direct", "valence_top_at": "Γ", "conduction_bottom_at": "Γ", "least_direct_gap_eV": 1.34, "band_gap_with_spin_orbit_eV": 1.2, "least_direct_gap_with_spin_orbit_eV": 1.2}, "structure": {"cell": {"a": 3.734, "c": 15.343}, "sites": [["Mg", "2d", "1/3", "2/3", 0.1056], ["Ga", "2d", "1/3", "2/3", 0.6661], ["Se", "1a", 0, 0, 0], ["S", "2d", "1/3", "2/3", 0.3971], ["S", "2d", "1/3", "2/3", 0.8084]], "relaxed_in": "r²SCAN+rVV10", "starting_structure": "a calculated one, made by putting other elements into a structure from the Materials Project or the Crystallography Open Database and relaxing it with the learned potential PET-OMat"}, "ground_state": {"method": "r²SCAN+rVV10", "program": "dft", "energy_above_hull_meV_per_atom": 42, "band_gap_eV": 0.89, "magnetic_order": "none"}, "run_times": {"this_property": ["HSE06 single point (9 atoms, 98 k-points): 26 s on 16 vCPUs (Intel Xeon).", "r²SCAN+SOC single point with band energies (9 atoms, 98 k-points, with a search for the band edges over many further k-points): 14 s on 4 vCPUs (AMD EPYC 9R45).", "HSE06+SOC single point (9 atoms, 98 k-points): 1.8 min on 16 vCPUs (AMD EPYC).", "r²SCAN single point (9 atoms, 72 k-points): 4 s on 4 vCPUs (Intel Xeon 6975P-C).", "r²SCAN single point (9 atoms, 300 k-points): 3 s on 16 vCPUs (AMD EPYC).", "r²SCAN single point with band energies, 2 runs (9 atoms, 144 k-points): 10 s (bands at 4 k-points) and 38 s (bands at 95 k-points) on 4 vCPUs.", "Together these used 41 vCPU-minutes."]}}